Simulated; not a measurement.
{"formula": "VCr3Ga2C2", "space_group": "P3m1", "property": "Bader charges", "method": {"name": "r²SCAN, with Bader's analysis of the density", "program": "our DFT code", "known_error": "In our tests on over 100 crystals, our DFT code's and VASP's mean charges of an element differed by 0.01 e in the median, and by about 0.3 e at most, in perchlorates, where our DFT code's match a calculation with all the electrons."}, "notes": ["Sites are numbered by element in the order of the structure's list, and are given only where an element's atoms differ by 0.05 e or more.", "A Bader charge is not an oxidation state: in a salt it's usually smaller, and in an alloy it also counts how the atoms share the space.", "Our own script averages the atoms' charges, and gives any maximum of the density on a bond between two like atoms of a non-metal or metalloid to those atoms.", "Electrons between the atoms, as in an electride, count as an atom's unless the density has a maximum there.", "The remaining notes are on the crystal's structure and ground state.", "r²SCAN puts the magnetic metals Cr, Fe and Co too low in energy beside many of their compounds, so one that has been made can seem unstable, most of all where that element is among its competing phases.", "r²SCAN can give a metal moments that are too large, or that the real one lacks, and can choose the wrong order."], "caution": "The crystal's structure or ground state is in some doubt; see the notes after the results.", "structure": {"cell": {"a": 2.893, "c": 12.664}, "sites": [["V", "1a", 0, 0, 0], ["Cr", "1a", 0, 0, 0.3283], ["Cr", "1b", "1/3", "2/3", 0.4994], ["Cr", "1b", "1/3", "2/3", 0.8257], ["Ga", "1a", 0, 0, 0.6619], ["Ga", "1b", "1/3", "2/3", 0.166], ["C", "1c", "2/3", "1/3", 0.4133], ["C", "1c", "2/3", "1/3", 0.9123]], "relaxed_in": "r²SCAN", "starting_structure": "a calculated one, made by putting other elements into a structure from the Materials Project or the Crystallography Open Database and relaxing it with the learned potential PET-OMat"}, "values": {"mean_charges_e": {"V": 1.21, "Cr": 0.96, "Ga": -0.45, "C": -1.6}, "charges_of_unlike_sites_e": {"Ga1": -0.39, "Ga2": -0.51, "C1": -1.54, "C2": -1.66}, "mean_basin_volumes_Å3": {"V": 9.4, "Cr": 9.7, "Ga": 16.7, "C": 9.9}}, "ground_state": {"method": "r²SCAN", "program": "our DFT code", "energy_above_hull_meV_per_atom": 24, "magnetic_order": "antiferromagnetic"}, "notes_on_the_results": {"notes": ["The remaining notes are on the crystal's structure and ground state.", "In its magnetic order, a distortion strains the crystal by up to 0.5% and shifts atoms by up to 0.04 Å, which is averaged out in the structure that is given."]}, "run_times": {"this_property": ["Our DFT code, r²SCAN single point with Bader charges (16 atoms, 480 k-points, spin-polarised): 1.7 min on 16 vCPUs (AMD EPYC)."]}}